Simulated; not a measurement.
{"formula": "AgInTeSe", "space_group": "Cc", "property": "point defect", "of": {"defect": "F on Se's site"}, "method": {"name": "r²SCAN+rVV10 supercell at one k-point, searched from several starting structures in PBEsol, corrected for its size, and set against HSE06's band edges", "program": "VASP 6.6.1, with our DFT code for the band edges and the permittivity, and pydefect 0.10.1 for the correction"}, "notes": ["F₂ is taken as no richer than at 1000 K and 1 bar, and all else is at 0 K.", "The remaining notes are on the crystal's structure and ground state.", "r²SCAN+rVV10 puts Cu's and Ag's filled d levels too high, so such a compound's gap is typically 0.6 to 1.1 eV too narrow, and can close.", "With spin–orbit coupling a gap in r²SCAN+rVV10 is usually too narrow, so it needn't be nearer the real one than the gap without."], "caution": "Some of these results are doubtful; see the notes after them.", "structure": {"cell": {"a": 8.888, "b": 8.899, "c": 7.527, "beta": 125.23}, "sites": [["Ag", "4a", 0, 0.1396, 0], ["In", "4a", 0.0198, 0.383, 0.4984], ["Te", "4a", 0.135, 0.1214, 0.7482], ["Se", "4a", 0.1362, 0.3796, 0.2495]], "relaxed_in": "r²SCAN+rVV10", "starting_structure": "a calculated one from the Open Quantum Materials Database"}, "values": {"host_band_gap_eV": 0.92, "stable_charges": [1, -1], "further_charges_may_be_stable": true, "transition_levels": [{"charges": "+1/-1", "above_valence_band_eV": 0.86, "below_conduction_band_eV": 0.06}], "formation_energy_with_fermi_level_at_valence_band_top_eV": {"+1": 0.86, "-1": 2.58, "-2": 4.23}, "formation_energy_with_fermi_level_in_mid_gap_eV": 1.32, "growth_for_these_energies": {"favours_the_defect": "most", "chemical_potentials_from_elements_at_0_K_eV": {"F": -3.5, "Se": -0.59}, "in_equilibrium_with": ["the phases into which the crystal would decompose, in its place", "elemental Ag", "solid Ag₂Te from the Materials Project", "solid AgIn₃Se₅ (structure by analogy)", "solid AgInTe₂ from the Materials Project", "solid InF₃ from the Materials Project"]}}, "ground_state": {"method": "r²SCAN+rVV10", "program": "our DFT code", "energy_above_hull_meV_per_atom": 7, "magnetic_order": "none"}, "notes_on_the_results": {"notes": ["Charges from +1 to −3 were calculated, in a supercell of 48 atoms whose images lie 11.7 Å apart. There, at one mean-value k-point, away from Γ, VASP relaxed 17 defect structures with PBEsol, and then, with r²SCAN+rVV10, the best at each charge that the defect held. A relaxation stops, often at its first step in the second functional, once it is predicted to gain under 4 meV more in the first or 8 meV in the second, and that gain is counted. One that runs out of steps may have up to 50 meV left. The size correction (after Kumagai and Oba) uses a static permittivity of 10.3 to 11.2 by axis, from our DFT code's perturbation theory with r²SCAN. That functional gives this crystal a direct gap of only 0.48 eV, so the permittivity is a rough one, from a coarse k-mesh that avoids the points of high symmetry.", "Aligned by the mean electrostatic potential, HSE06's valence-band top lies 0.29 eV below r²SCAN+rVV10's, and its conduction-band bottom 0.20 eV above r²SCAN+rVV10's, whose gap is 0.43 eV with the supercell's settings. These values leave out spin–orbit coupling, which narrows the ground state's gap by 0.10 eV. Unless it is said below, a deep level stays put while those edges move, so its depth changes by that edge's shift.", "The level (+1/−1) takes more than one electron at once, but there the charge 0 lies 0.05 eV higher by a hydrogen-like estimate, so near that a negative U isn't shown.", "At a charge of +1, it has 2 In at 2.18 Å, where Se had 2 In at 2.61 Å and 2 Ag at 2.64 Å (of which 2 Ag are now 4.02 to 4.05 Å away), and lies 1.0 Å off the site, and 2 Ag atoms have moved 0.7 to 0.8 Å away from the defect's site. At a charge of −1, it has 1 In at 2.12 Å and 2 Ag at 2.46 to 2.66 Å, where Se had 2 In at 2.61 Å and 2 Ag at 2.64 Å (of which 1 In is now 3.18 Å away), and lies 1.1 Å off the site.", "These energies put the crystal 7 meV per atom above its competing phases of other formulas, which is within the functional's error, so it is taken as level with them, which narrows the chemical potentials' range or fixes them.", "With the Fermi level at the valence-band top, the formation energy is 5.84 eV at a charge of −3. By these runs that charge is never stable, and in a larger cell the defect may not keep it.", "The level (+1/−1) lies so near the conduction-band bottom that the charge −1 may not be stable. Only the nearest neighbours are listed, so longer bonds may be left out."], "on_the_method": {"known_error": "Twenty donors' levels were 0.15 eV from measured ones on average, but the seven deeper than 0.1 eV were 0.4 off and the worst 1.4; formation energies were 0.5 eV off for Schottky and Frenkel pairs, nearly all in halides, and a like calculation of neutral oxygen vacancies was 0.8 eV off."}}, "run_times": {"this_property": ["Our DFT code, r²SCAN single point, 2 runs (8 atoms): 12 s (36 k-points) and 30 s (180 k-points) on 4 vCPUs (AMD EPYC).", "Our DFT code, r²SCAN single point with band energies (8 atoms, 100 k-points, bands at 146 k-points): 18 s on 16 vCPUs (AMD EPYC).", "Our DFT code, r²SCAN single point with band energies (8 atoms, 100 k-points, bands at 5 k-points): 19 s on 4 vCPUs (AMD EPYC).", "Our DFT code, HSE06 single point with band energies (8 atoms, 75 k-points, bands at 1 k-point): 2.7 min on 16 vCPUs (AMD EPYC).", "Our DFT code, HSE06 single point (8 atoms, 75 k-points): 2.3 min on 16 vCPUs (AMD EPYC).", "Our DFT code, r²SCAN single point with band energies (8 atoms, 75 k-points, bands at 4 k-points): 14 s on 4 vCPUs (AMD EPYC).", "Our DFT code, r²SCAN DFPT permittivity and Born charges with their ground state (8 atoms, 32 k-points): 2.3 min on 16 vCPUs (AMD EPYC).", "Our DFT code, r²SCAN DFPT Γ-point phonons with their ground state (8 atoms, 32 k-points): 12 min on 16 vCPUs (AMD EPYC).", "pydefect, finite-size charge corrections, 21 runs: 2 to 4 s each on 4 vCPUs (AMD EPYC), summing to 48 s.", "Its runs, timed or not, include those on the perfect crystal, and any on an element, but not those behind its hull of competing phases."]}}